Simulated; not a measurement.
{"formula": "CrNi6Rh2", "space_group": "C2/m", "property": "orbital make-up of the electronic states", "method": {"name": "r²SCAN, with Löwdin's projections of the states", "program": "our DFT code", "known_error": "In our tests on 61 crystals, our DFT code and VASP agreed within 0.05 eV on a centre and 1 point on a share nine times in ten, but another choice of orbitals often changes a share by 10 to 60% of itself, and typically moves a centre by 0.1 eV, or by 0.3 for an early metal's d and 0.7 for a metal's p."}, "notes": ["Our DFT code projects the states on free atoms' orbitals, made orthogonal by Löwdin's method, and our own script averages over energy, so counts and shares are approximate.", "A shell's centre is the mean energy of the middle 80% of its filled states, over all its element's atoms, and its marks are the means around their 10% and 90% points. Its count includes its share of the bonds, so a formally empty shell has one too.", "Energies are from the Fermi level, and states are counted down to −12 eV, or −17 for Cr 3d. A shell may have gaps between its marks, so its centre is a mean and needn't be a level. Weight in a distant band can pull a mark far out, and the centre too.", "Densities of states are of both spins, and are converged to about 5%, except beside narrow peaks and in dips. Those at the Fermi level are averaged over about 0.1 eV, so beside a steep edge they take in its tail.", "The rest of the states lies in shells that aren't named, such as most elements' outer s, or in no orbital, as between the atoms. Most metals' empty p shells aren't projected on, so their neighbours' counts and shares take in part of that weight.", "The remaining notes are on the crystal's structure and ground state.", "r²SCAN puts the magnetic metals Cr, Fe and Co too low in energy beside many of their compounds, so one that has been made can seem unstable, most of all where that element is among its competing phases.", "r²SCAN can give a metal moments that are too large, or that the real one lacks, and can choose the wrong order."], "values": {"filled_shells": {"Cr 3d": {"electrons_per_atom": 5.0, "centre_eV": -2.64, "lower_mark_eV": -5.0, "upper_mark_eV": -0.6}, "Ni 3d": {"electrons_per_atom": 8.8, "centre_eV": -2.27, "lower_mark_eV": -4.3, "upper_mark_eV": -0.7}, "Rh 4d": {"electrons_per_atom": 8.3, "centre_eV": -3.26, "lower_mark_eV": -5.3, "upper_mark_eV": -0.8}}, "states_at_the_fermi_level_per_eV_per_atom": 1.03, "mean_states_per_eV_per_atom_in_ranges_from_the_fermi_level": {"−1.5 to 0 eV": 1.6, "−0.3 to 0 eV": 1.0, "0 to 0.3 eV": 1.23, "0 to 1.5 eV": 0.79}, "shares_at_the_fermi_level_percent": {"Ni 3d": 65, "Rh 4d": 16, "Cr 3d": 11, "the rest": 8}, "states_at_the_fermi_level_per_eV_per_atom_of_its_element": {"Cr 3d": 0.97, "Ni 3d": 1.01, "Rh 4d": 0.75}}, "structure": {"cell": {"a": 10.817, "b": 3.562, "c": 5.717, "beta": 108.56}, "sites": [["Cr", "2a", 0, 0, 0], ["Ni", "4i", 0.1151, 0, 0.6734], ["Ni", "4i", 0.2251, 0, 0.3347], ["Ni", "4i", 0.3275, 0, 0.9992], ["Rh", "4i", 0.4439, 0, 0.6707]], "relaxed_in": "r²SCAN", "starting_structure": "a calculated one from the Alexandria database"}, "ground_state": {"method": "r²SCAN", "program": "our DFT code", "energy_above_hull_meV_per_atom": 50, "magnetic_order": "ferrimagnetic"}, "notes_on_the_results": {"notes": ["Within 1.5 eV of the Fermi level the density of states, per eV and atom and averaged over about 0.1 eV, is highest (2.39) at the lower end of that range. Within 1.5 eV of the Fermi level it is lowest (0.40) at the upper end of that range."]}, "run_times": {"this_property": ["Our DFT code, r²SCAN single point with density of states (9 atoms, 847 k-points, 4,800-point k-mesh for the density of states, spin-polarised): 3.6 min on 16 vCPUs (AMD EPYC)."]}}